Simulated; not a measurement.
{"material": "amorphous Mg₂Nb₂O₇ on GaN", "family": "amorphous insulators on GaN and silicon carbide", "design": {"channel": "GaN", "host": "Mg", "guest": "Nb", "share": 0.5, "nitrogen": 0}, "what": "one periodic stack of amorphous Mg₂Nb₂O₇ and GaN(0001), with two interfaces", "formula": "Ga120Mg20Nb20H18N120O79", "method": "Quenched from the melt with the learned potential PET-MAD, and partly relaxed in r²SCAN with the channel's inner planes held. The barriers use this stack's line-up, HSE06 edges for the channel, and dielectric-dependent PBE0 edges for the vibrating glass. The channel is two mirrored halves, whose backs are capped with hydrogen and face each other across a gap.", "check_against_measurements": {"summary": "Barriers for holes were compared with 18 photoemission values from three groups, mostly of simple oxides on GaN. A change of insulator within one group's values was 0.63 eV off, against 1.03 eV for predicting no change, but among the metal oxides alone it was hardly better than predicting no change. Barriers for electrons failed the same check (1.6 eV off, no better than no change), and oxynitrides, the interface's own dipole and the other properties are unchecked.", "properties": {"barrier for holes": {"bar": "missed, with an error in a change of 0.63 eV, where 0.5 was allowed and predicting no change gives 1.03", "least_change_taken_as_resolved": "0.65 eV"}}, "failed": {"barrier for electrons": "an error in a change of 1.63 eV, against a bar of 0.50 and 1.60 for predicting no change"}}, "known_limit": "Against 12 measured cases on GaN and SiC, ten of this method's conduction edges were within about 0.8 eV, as often high as low. MgO's was about 3 eV too low, and that of an oxide of Al and Ti 1.5 eV too high. So a change in the barrier for electrons between insulators was no better than predicting none.", "caveats": ["By our own rule, a cell is partly crystallised if its cations' strongest Bragg peak is over half a perfect crystal's. Glassy ones have 0.15 to 0.4 of it, and some lie between.", "The hybrid's gaps of these glasses can miss those of real films by about 2 eV either way. Silica's is 9.9 eV against a measured 8.9 (Afanas'ev and Stesmans, 2000), and MgO's barriers on GaN are 2.3 eV for holes and 0.1 for electrons, against a measured 1.2 and 2.8 (Supardan and colleagues, 2019)."], "against_photoemission": "This very pair wasn't compared. In the check's MgO on GaN, the insulator's conduction edge over the channel's valence edge is 2.91 eV below one group's measured value, and the barrier for holes is 1.12 eV above one group's measured value. This design may miss by another amount.", "quench_ps": 13.8, "partly_crystallised": false, "strongest_bragg_peak_of_the_cations": 0.416, "barriers_ev": {"electrons": 1.324, "holes": 1.203}, "r2scan_gap_at_one_k_point_ev": 2.369, "largest_force_left_ev_angstrom": 0.046, "structure_from_learned_potential": {"lattice_angstrom": [[9.567, 5.524, 0.0], [-9.567, 5.524, 0.0], [0.0, 0.0, 46.237]], "sites_fractional": [["Ga", 0.0003, 0.5049, 0.6086], ["Ga", 0.1662, 0.8357, 0.6074], ["Ga", 0.0038, 0.0052, 0.605], ["Ga", 0.1688, 0.3364, 0.6075], ["Ga", 0.3319, 0.6683, 0.606], ["Ga", 0.3328, 0.1671, 0.6064], ["Ga", 0.4986, 0.4995, 0.6057], ["Ga", 0.6668, 0.8367, 0.6066], ["Ga", 0.4982, 0.0008, 0.6062], ["Ga", 0.6701, 0.3354, 0.6061], ["Ga", 0.8346, 0.6689, 0.6078], ["Ga", 0.8357, 0.1685, 0.6067], ["N", 0.1658, 0.669, 0.5931], ["N", 0.3319, 0.0002, 0.5922], ["N", 0.1694, 0.1725, 0.5923], ["N", 0.3325, 0.5009, 0.5927], ["N", 0.4993, 0.8343, 0.5929], ["N", 0.5021, 0.3346, 0.5928], ["N", 0.6668, 0.6684, 0.5939], ["N", 0.8344, 0.0023, 0.5927], ["N", 0.6689, 0.1668, 0.5932], ["N", 0.8346, 0.5034, 0.5927], ["N", 0.9994, 0.8355, 0.5931], ["N", 0.0017, 0.3376, 0.5942], ["Ga", 0.1661, 0.6669, 0.551], ["Ga", 0.3328, 0.9997, 0.5505], ["Ga", 0.1676, 0.168, 0.5504], ["Ga", 0.3328, 0.4997, 0.5505], ["Ga", 0.4997, 0.8334, 0.5506], ["Ga", 0.5003, 0.3332, 0.5506], ["Ga", 0.6672, 0.6669, 0.551], ["Ga", 0.8334, 0.0004, 0.5505], ["Ga", 0.667, 0.1666, 0.5507], ["Ga", 0.834, 0.5007, 0.5508], ["Ga", 0.0001, 0.8331, 0.5508], ["Ga", 0.0006, 0.3345, 0.5513], ["N", 0.0, 0.5, 0.5368], ["N", 0.1667, 0.8333, 0.5368], ["N", 0.0, 0.0, 0.5368], ["N", 0.1667, 0.3333, 0.5368], ["N", 0.3333, 0.6667, 0.5368], ["N", 0.3333, 0.1667, 0.5368], ["N", 0.5, 0.5, 0.5368], ["N", 0.6667, 0.8333, 0.5368], ["N", 0.5, 0.0, 0.5368], ["N", 0.6667, 0.3333, 0.5368], ["N", 0.8333, 0.6667, 0.5368], ["N", 0.8333, 0.1667, 0.5368], ["Ga", 0.0, 0.5, 0.4945], ["Ga", 0.1667, 0.8333, 0.4945], ["Ga", 0.0, 0.0, 0.4945], ["Ga", 0.1667, 0.3333, 0.4945], ["Ga", 0.3333, 0.6667, 0.4945], ["Ga", 0.3333, 0.1667, 0.4945], ["Ga", 0.5, 0.5, 0.4945], ["Ga", 0.6667, 0.8333, 0.4945], ["Ga", 0.5, 0.0, 0.4945], ["Ga", 0.6667, 0.3333, 0.4945], ["Ga", 0.8333, 0.6667, 0.4945], ["Ga", 0.8333, 0.1667, 0.4945], ["N", 0.1667, 0.6667, 0.4806], ["N", 0.3333, 1.0, 0.4806], ["N", 0.1667, 0.1667, 0.4806], ["N", 0.3333, 0.5, 0.4806], ["N", 0.5, 0.8333, 0.4806], ["N", 0.5, 0.3333, 0.4806], ["N", 0.6667, 0.6667, 0.4806], ["N", 0.8333, 1.0, 0.4806], ["N", 0.6667, 0.1667, 0.4806], ["N", 0.8333, 0.5, 0.4806], ["N", 0.0, 0.8333, 0.4806], ["N", 1.0, 0.3333, 0.4806], ["Ga", 0.1667, 0.6667, 0.4383], ["Ga", 0.3333, 1.0, 0.4383], ["Ga", 0.1667, 0.1667, 0.4383], ["Ga", 0.3333, 0.5, 0.4383], ["Ga", 0.5, 0.8333, 0.4383], ["Ga", 0.5, 0.3333, 0.4383], ["Ga", 0.6667, 0.6667, 0.4383], ["Ga", 0.8333, 1.0, 0.4383], ["Ga", 0.6667, 0.1667, 0.4383], ["Ga", 0.8333, 0.5, 0.4383], ["Ga", 0.0, 0.8333, 0.4383], ["Ga", 1.0, 0.3333, 0.4383], ["N", 0.0, 0.5, 0.4245], ["N", 0.1667, 0.8333, 0.4245], ["N", 0.0, 0.0, 0.4245], ["N", 0.1667, 0.3333, 0.4245], ["N", 0.3333, 0.6667, 0.4245], ["N", 0.3333, 0.1667, 0.4245], ["N", 0.5, 0.5, 0.4245], ["N", 0.6667, 0.8333, 0.4245], ["N", 0.5, 0.0, 0.4245], ["N", 0.6667, 0.3333, 0.4245], ["N", 0.8333, 0.6667, 0.4245], ["N", 0.8333, 0.1667, 0.4245], ["Ga", 0.0, 0.5, 0.3821], ["Ga", 0.1667, 0.8333, 0.3821], ["Ga", 0.0, 0.0, 0.3821], ["Ga", 0.1667, 0.3333, 0.3821], ["Ga", 0.3333, 0.6667, 0.3821], ["Ga", 0.3333, 0.1667, 0.3821], ["Ga", 0.5, 0.5, 0.3821], ["Ga", 0.6667, 0.8333, 0.3821], ["Ga", 0.5, 0.0, 0.3821], ["Ga", 0.6667, 0.3333, 0.3821], ["Ga", 0.8333, 0.6667, 0.3821], ["Ga", 0.8333, 0.1667, 0.3821], ["N", 0.1667, 0.6667, 0.3683], ["N", 0.3333, 1.0, 0.3683], ["N", 0.1667, 0.1667, 0.3683], ["N", 0.3333, 0.5, 0.3683], ["N", 0.5, 0.8333, 0.3683], ["N", 0.5, 0.3333, 0.3683], ["N", 0.6667, 0.6667, 0.3683], ["N", 0.8333, 1.0, 0.3683], ["N", 0.6667, 0.1667, 0.3683], ["N", 0.8333, 0.5, 0.3683], ["N", 0.0, 0.8333, 0.3683], ["N", 1.0, 0.3333, 0.3683], ["H", 0.3333, 1.0, 0.3462], ["H", 0.1667, 0.1667, 0.3462], ["H", 0.3333, 0.5, 0.3462], ["H", 0.5, 0.8333, 0.3462], ["H", 0.6667, 0.6667, 0.3462], ["H", 0.6667, 0.1667, 0.3462], ["H", 0.8333, 0.5, 0.3462], ["H", 0.0, 0.8333, 0.3462], ["H", 1.0, 0.3333, 0.3462], ["Ga", 0.0062, 0.5036, 0.0007], ["Ga", 0.174, 0.8366, 0.0006], ["Ga", 0.0048, 0.0029, 0.0004], ["Ga", 0.1714, 0.3344, 0.0001], ["Ga", 0.3386, 0.6703, 0.9988], ["Ga", 0.3375, 0.1684, 0.0001], ["Ga", 0.5038, 0.5023, 0.9995], ["Ga", 0.6698, 0.8332, 0.9998], ["Ga", 0.504, 0.0042, 0.0], ["Ga", 0.6702, 0.3333, 0.999], ["Ga", 0.8362, 0.6658, 0.0022], ["Ga", 0.837, 0.169, 0.0005], ["N", 0.1731, 0.6702, 0.0144], ["N", 0.3383, 0.0036, 0.0144], ["N", 0.1715, 0.1685, 0.0144], ["N", 0.3371, 0.5031, 0.0134], ["N", 0.5046, 0.837, 0.0131], ["N", 0.5042, 0.3358, 0.0133], ["N", 0.6688, 0.6679, 0.0146], ["N", 0.8357, 0.0008, 0.0135], ["N", 0.6704, 0.1684, 0.0142], ["N", 0.8364, 0.4983, 0.0138], ["N", 0.005, 0.835, 0.0134], ["N", 0.0044, 0.3349, 0.0134], ["Ga", 0.1681, 0.6673, 0.0562], ["Ga", 0.3342, 0.0007, 0.0563], ["Ga", 0.1677, 0.1672, 0.0563], ["Ga", 0.334, 0.5007, 0.0557], ["Ga", 0.5004, 0.8337, 0.0557], ["Ga", 0.5007, 0.3338, 0.0557], ["Ga", 0.6662, 0.6667, 0.0564], ["Ga", 0.8333, 0.9999, 0.056], ["Ga", 0.6669, 0.1669, 0.0561], ["Ga", 0.8334, 0.4989, 0.0562], ["Ga", 0.0011, 0.834, 0.0561], ["Ga", 0.0008, 0.3335, 0.056], ["N", 0.0, 0.5, 0.07], ["N", 0.1667, 0.8333, 0.07], ["N", 0.0, 0.0, 0.07], ["N", 0.1667, 0.3333, 0.07], ["N", 0.3333, 0.6667, 0.07], ["N", 0.3333, 0.1667, 0.07], ["N", 0.5, 0.5, 0.07], ["N", 0.6667, 0.8333, 0.07], ["N", 0.5, 0.0, 0.07], ["N", 0.6667, 0.3333, 0.07], ["N", 0.8333, 0.6667, 0.07], ["N", 0.8333, 0.1667, 0.07], ["Ga", 0.0, 0.5, 0.1123], ["Ga", 0.1667, 0.8333, 0.1123], ["Ga", 0.0, 0.0, 0.1123], ["Ga", 0.1667, 0.3333, 0.1123], ["Ga", 0.3333, 0.6667, 0.1123], ["Ga", 0.3333, 0.1667, 0.1123], ["Ga", 0.5, 0.5, 0.1123], ["Ga", 0.6667, 0.8333, 0.1123], ["Ga", 0.5, 0.0, 0.1123], ["Ga", 0.6667, 0.3333, 0.1123], ["Ga", 0.8333, 0.6667, 0.1123], ["Ga", 0.8333, 0.1667, 0.1123], ["N", 0.1667, 0.6667, 0.1262], ["N", 0.3333, 1.0, 0.1262], ["N", 0.1667, 0.1667, 0.1262], ["N", 0.3333, 0.5, 0.1262], ["N", 0.5, 0.8333, 0.1262], ["N", 0.5, 0.3333, 0.1262], ["N", 0.6667, 0.6667, 0.1262], ["N", 0.8333, 1.0, 0.1262], ["N", 0.6667, 0.1667, 0.1262], ["N", 0.8333, 0.5, 0.1262], ["N", 0.0, 0.8333, 0.1262], ["N", 1.0, 0.3333, 0.1262], ["Ga", 0.1667, 0.6667, 0.1685], ["Ga", 0.3333, 1.0, 0.1685], ["Ga", 0.1667, 0.1667, 0.1685], ["Ga", 0.3333, 0.5, 0.1685], ["Ga", 0.5, 0.8333, 0.1685], ["Ga", 0.5, 0.3333, 0.1685], ["Ga", 0.6667, 0.6667, 0.1685], ["Ga", 0.8333, 1.0, 0.1685], ["Ga", 0.6667, 0.1667, 0.1685], ["Ga", 0.8333, 0.5, 0.1685], ["Ga", 0.0, 0.8333, 0.1685], ["Ga", 1.0, 0.3333, 0.1685], ["N", 0.0, 0.5, 0.1824], ["N", 0.1667, 0.8333, 0.1824], ["N", 0.0, 0.0, 0.1824], ["N", 0.1667, 0.3333, 0.1824], ["N", 0.3333, 0.6667, 0.1824], ["N", 0.3333, 0.1667, 0.1824], ["N", 0.5, 0.5, 0.1824], ["N", 0.6667, 0.8333, 0.1824], ["N", 0.5, 0.0, 0.1824], ["N", 0.6667, 0.3333, 0.1824], ["N", 0.8333, 0.6667, 0.1824], ["N", 0.8333, 0.1667, 0.1824], ["Ga", 0.0, 0.5, 0.2247], ["Ga", 0.1667, 0.8333, 0.2247], ["Ga", 0.0, 0.0, 0.2247], ["Ga", 0.1667, 0.3333, 0.2247], ["Ga", 0.3333, 0.6667, 0.2247], ["Ga", 0.3333, 0.1667, 0.2247], ["Ga", 0.5, 0.5, 0.2247], ["Ga", 0.6667, 0.8333, 0.2247], ["Ga", 0.5, 0.0, 0.2247], ["Ga", 0.6667, 0.3333, 0.2247], ["Ga", 0.8333, 0.6667, 0.2247], ["Ga", 0.8333, 0.1667, 0.2247], ["N", 0.1667, 0.6667, 0.2385], ["N", 0.3333, 1.0, 0.2385], ["N", 0.1667, 0.1667, 0.2385], ["N", 0.3333, 0.5, 0.2385], ["N", 0.5, 0.8333, 0.2385], ["N", 0.5, 0.3333, 0.2385], ["N", 0.6667, 0.6667, 0.2385], ["N", 0.8333, 1.0, 0.2385], ["N", 0.6667, 0.1667, 0.2385], ["N", 0.8333, 0.5, 0.2385], ["N", 0.0, 0.8333, 0.2385], ["N", 1.0, 0.3333, 0.2385], ["H", 0.3333, 1.0, 0.2606], ["H", 0.1667, 0.1667, 0.2606], ["H", 0.3333, 0.5, 0.2606], ["H", 0.5, 0.8333, 0.2606], ["H", 0.6667, 0.6667, 0.2606], ["H", 0.6667, 0.1667, 0.2606], ["H", 0.8333, 0.5, 0.2606], ["H", 0.0, 0.8333, 0.2606], ["H", 1.0, 0.3333, 0.2606], ["O", 0.6674, 0.8555, 0.6459], ["Nb", 0.3716, 0.5412, 0.6715], ["O", 0.0859, 0.3368, 0.8634], ["O", 0.013, 0.031, 0.9612], ["O", 0.777, 0.3831, 0.8506], ["O", 0.5347, 0.1099, 0.8521], ["O", 0.7412, 0.8241, 0.7938], ["O", 0.8537, 0.1705, 0.6483], ["O", 0.3663, 0.4305, 0.7045], ["O", 0.1584, 0.4207, 0.7506], ["O", 0.3895, 0.019, 0.7465], ["O", 0.5054, 0.1664, 0.9134], ["O", 0.5658, 0.0064, 0.7858], ["Mg", 0.3408, 0.5035, 0.937], ["O", 0.7723, 0.2878, 0.9012], ["Nb", 0.0348, 0.2551, 0.8247], ["O", 0.8323, 0.3444, 0.6946], ["O", 0.6564, 0.023, 0.6939], ["Mg", 0.0031, 0.864, 0.6686], ["O", 0.1692, 0.0035, 0.694], ["O", 0.1907, 0.3301, 0.9603], ["Nb", 0.1596, 0.1738, 0.935], ["O", 0.191, 0.0142, 0.915], ["O", 0.5072, 0.0172, 0.9592], ["Nb", 0.6849, 0.8798, 0.6856], ["Nb", 0.1891, 0.0989, 0.8008], ["Mg", 0.6706, 0.1799, 0.6709], ["O", 0.0458, 0.9279, 0.8069], ["O", 0.8478, 0.6731, 0.6481], ["O", 0.8349, 0.8241, 0.9156], ["O", 0.6695, 0.3014, 0.7953], ["Mg", 0.2253, 0.5393, 0.8706], ["Mg", 0.9358, 0.3935, 0.8729], ["O", 0.0174, 0.2198, 0.7051], ["Mg", 0.8548, 0.7852, 0.8247], ["O", 0.6578, 0.3082, 0.9593], ["O", 0.3713, 0.1139, 0.7998], ["Nb", 0.3103, 0.558, 0.734], ["O", 0.4882, 0.5747, 0.7536], ["Mg", 0.08, 0.2127, 0.7474], ["O", 0.0005, 0.8133, 0.8594], ["Nb", 0.6172, 0.2701, 0.8713], ["O", 0.0894, 0.8029, 0.7482], ["Mg", 0.5514, 0.4704, 0.7247], ["O", 0.8142, 0.6562, 0.9629], ["O", 0.9732, 0.6489, 0.6968], ["Nb", 0.5574, 0.5611, 0.8773], ["Mg", 0.5111, 0.8272, 0.9341], ["O", 0.0394, 0.5357, 0.9618], ["Nb", 0.2115, 0.9647, 0.7319], ["O", 0.337, 0.1603, 0.9596], ["Nb", 0.0774, 0.7257, 0.8381], ["O", 0.3474, 0.8522, 0.9152], ["O", 0.6817, 0.3419, 0.6459], ["Nb", 0.8472, 0.2893, 0.734], ["O", 0.3799, 0.5096, 0.8619], ["O", 0.3167, 0.646, 0.6458], ["O", 0.8654, 0.0986, 0.8247], ["O", 0.5299, 0.6629, 0.9102], ["Mg", 0.5049, 0.9277, 0.7449], ["O", 0.5049, 0.358, 0.8669], ["O", 0.8817, 0.1663, 0.757], ["O", 0.3421, 0.1665, 0.6456], ["Nb", 0.6668, 0.7345, 0.7588], ["Mg", 0.7544, 0.0321, 0.7888], ["O", 0.0495, 0.6968, 0.9133], ["Mg", 0.857, 0.4401, 0.804], ["O", 0.5023, 0.3224, 0.7518], ["O", 0.2131, 0.8491, 0.961], ["O", 0.2991, 0.8684, 0.6971], ["O", 0.931, 0.6415, 0.811], ["O", 0.8936, 0.4495, 0.7547], ["Mg", 0.842, 0.0002, 0.9349], ["O", 0.4683, 0.4789, 0.6459], ["O", 0.6714, 0.8223, 0.9591], ["Nb", 0.5318, 0.1978, 0.7704], ["O", 0.1208, 0.2264, 0.79], ["Mg", 0.5067, 0.3378, 0.9377], ["O", 0.4873, 0.1685, 0.6896], ["O", 0.4919, 0.0131, 0.6458], ["O", 0.2334, 0.5653, 0.6965], ["O", 0.1911, 0.1838, 0.8373], ["Nb", 0.6995, 0.6739, 0.9368], ["Mg", 0.5069, 0.3311, 0.6653], ["Nb", 0.3401, 0.9992, 0.9327], ["O", 0.3493, 0.6758, 0.9587], ["O", 0.6653, 0.4769, 0.6912], ["Mg", 0.2791, 0.3009, 0.8706], ["O", 0.6896, 0.6737, 0.8524], ["Mg", 0.4417, 0.9888, 0.8179], ["O", 0.0223, 0.0282, 0.6449], ["Nb", 0.6883, 0.1715, 0.9348], ["O", 0.2594, 0.8353, 0.8275], ["O", 0.1609, 0.3285, 0.6494], ["Nb", 0.8351, 0.5168, 0.6725], ["Nb", 0.0049, 0.1686, 0.6672], ["O", 0.6688, 0.0076, 0.9184], ["O", 0.2081, 0.5461, 0.9121], ["O", 0.1753, 0.0911, 0.7544], ["Nb", 0.1631, 0.6607, 0.9349], ["O", 0.3576, 0.7277, 0.7481], ["O", 0.8236, 0.1685, 0.9602], ["Nb", 0.3494, 0.0148, 0.6704], ["O", 0.0184, 0.1389, 0.9114], ["O", 0.1686, 0.8458, 0.6473], ["Mg", 0.1682, 0.6812, 0.6726], ["O", 0.5236, 0.689, 0.6913], ["O", 0.6503, 0.5154, 0.9107], ["Mg", 0.0108, 0.8435, 0.9008], ["O", 0.998, 0.3878, 0.812], ["O", 0.6619, 0.8694, 0.7365], ["O", 0.3221, 0.3219, 0.9134], ["O", 0.5111, 0.5065, 0.9592], ["O", 0.6593, 0.1872, 0.7401], ["O", 0.0814, 0.585, 0.86], ["Mg", 0.9276, 0.631, 0.7391], ["O", 0.7616, 0.6547, 0.7427], ["O", 0.8729, 0.938, 0.6891], ["O", 0.9927, 0.5256, 0.6479]]}, "structure_after_r2scan": {"lattice_angstrom": [[9.567, 5.524, 0.0], [-9.567, 5.524, 0.0], [0.0, 0.0, 46.237]], "sites_fractional": [["Ga", 0.9977, 0.5018, 0.6089], ["Ga", 0.1659, 0.8331, 0.6078], ["Ga", 0.9999, 0.0004, 0.606], ["Ga", 0.1681, 0.3353, 0.6063], ["Ga", 0.3315, 0.6655, 0.606], ["Ga", 0.3311, 0.1626, 0.6072], ["Ga", 0.497, 0.496, 0.6063], ["Ga", 0.6661, 0.834, 0.6073], ["Ga", 0.4973, 0.9984, 0.6064], ["Ga", 0.6685, 0.332, 0.6061], ["Ga", 0.8315, 0.6642, 0.6075], ["Ga", 0.834, 0.1675, 0.6059], ["N", 0.1645, 0.666, 0.5934], ["N", 0.3308, 0.9972, 0.5923], ["N", 0.1664, 0.1677, 0.593], ["N", 0.3329, 0.499, 0.5924], ["N", 0.4991, 0.8321, 0.5931], ["N", 0.4998, 0.3311, 0.5931], ["N", 0.6645, 0.6652, 0.5939], ["N", 0.8331, 0.0, 0.5928], ["N", 0.6669, 0.1646, 0.5928], ["N", 0.833, 0.5001, 0.5926], ["N", 0.9982, 0.8328, 0.5937], ["N", 0.0012, 0.3366, 0.5936], ["Ga", 0.1658, 0.6666, 0.5512], ["Ga", 0.3327, 0.9994, 0.5507], ["Ga", 0.1671, 0.167, 0.5508], ["Ga", 0.3332, 0.4999, 0.5504], ["Ga", 0.4999, 0.8333, 0.5509], ["Ga", 0.4999, 0.3328, 0.5509], ["Ga", 0.6667, 0.6665, 0.5512], ["Ga", 0.8332, 0.9999, 0.5507], ["Ga", 0.6665, 0.1663, 0.5506], ["Ga", 0.8338, 0.5003, 0.5509], ["Ga", 0.0, 0.833, 0.5511], ["Ga", 0.0004, 0.3347, 0.5511], ["N", 0.0, 0.5, 0.5368], ["N", 0.1667, 0.8333, 0.5368], ["N", 0.0, 0.0, 0.5368], ["N", 0.1667, 0.3333, 0.5368], ["N", 0.3333, 0.6667, 0.5368], ["N", 0.3333, 0.1667, 0.5368], ["N", 0.5, 0.5, 0.5368], ["N", 0.6667, 0.8333, 0.5368], ["N", 0.5, 0.0, 0.5368], ["N", 0.6667, 0.3333, 0.5368], ["N", 0.8333, 0.6667, 0.5368], ["N", 0.8333, 0.1667, 0.5368], ["Ga", 0.0, 0.5, 0.4945], ["Ga", 0.1667, 0.8333, 0.4945], ["Ga", 0.0, 0.0, 0.4945], ["Ga", 0.1667, 0.3333, 0.4945], ["Ga", 0.3333, 0.6667, 0.4945], ["Ga", 0.3333, 0.1667, 0.4945], ["Ga", 0.5, 0.5, 0.4945], ["Ga", 0.6667, 0.8333, 0.4945], ["Ga", 0.5, 0.0, 0.4945], ["Ga", 0.6667, 0.3333, 0.4945], ["Ga", 0.8333, 0.6667, 0.4945], ["Ga", 0.8333, 0.1667, 0.4945], ["N", 0.1667, 0.6667, 0.4806], ["N", 0.3333, 1.0, 0.4806], ["N", 0.1667, 0.1667, 0.4806], ["N", 0.3333, 0.5, 0.4806], ["N", 0.5, 0.8333, 0.4806], ["N", 0.5, 0.3333, 0.4806], ["N", 0.6667, 0.6667, 0.4806], ["N", 0.8333, 1.0, 0.4806], ["N", 0.6667, 0.1667, 0.4806], ["N", 0.8333, 0.5, 0.4806], ["N", 0.0, 0.8333, 0.4806], ["N", 1.0, 0.3333, 0.4806], ["Ga", 0.1667, 0.6667, 0.4383], ["Ga", 0.3333, 1.0, 0.4383], ["Ga", 0.1667, 0.1667, 0.4383], ["Ga", 0.3333, 0.5, 0.4383], ["Ga", 0.5, 0.8333, 0.4383], ["Ga", 0.5, 0.3333, 0.4383], ["Ga", 0.6667, 0.6667, 0.4383], ["Ga", 0.8333, 1.0, 0.4383], ["Ga", 0.6667, 0.1667, 0.4383], ["Ga", 0.8333, 0.5, 0.4383], ["Ga", 0.0, 0.8333, 0.4383], ["Ga", 1.0, 0.3333, 0.4383], ["N", 0.0, 0.5, 0.4245], ["N", 0.1667, 0.8333, 0.4245], ["N", 0.0, 0.0, 0.4245], ["N", 0.1667, 0.3333, 0.4245], ["N", 0.3333, 0.6667, 0.4245], ["N", 0.3333, 0.1667, 0.4245], ["N", 0.5, 0.5, 0.4245], ["N", 0.6667, 0.8333, 0.4245], ["N", 0.5, 0.0, 0.4245], ["N", 0.6667, 0.3333, 0.4245], ["N", 0.8333, 0.6667, 0.4245], ["N", 0.8333, 0.1667, 0.4245], ["Ga", 0.0, 0.5, 0.3821], ["Ga", 0.1667, 0.8333, 0.3821], ["Ga", 0.0, 0.0, 0.3821], ["Ga", 0.1667, 0.3333, 0.3821], ["Ga", 0.3333, 0.6667, 0.3821], ["Ga", 0.3333, 0.1667, 0.3821], ["Ga", 0.5, 0.5, 0.3821], ["Ga", 0.6667, 0.8333, 0.3821], ["Ga", 0.5, 0.0, 0.3821], ["Ga", 0.6667, 0.3333, 0.3821], ["Ga", 0.8333, 0.6667, 0.3821], ["Ga", 0.8333, 0.1667, 0.3821], ["N", 0.1667, 0.6667, 0.3683], ["N", 0.3333, 1.0, 0.3683], ["N", 0.1667, 0.1667, 0.3683], ["N", 0.3333, 0.5, 0.3683], ["N", 0.5, 0.8333, 0.3683], ["N", 0.5, 0.3333, 0.3683], ["N", 0.6667, 0.6667, 0.3683], ["N", 0.8333, 1.0, 0.3683], ["N", 0.6667, 0.1667, 0.3683], ["N", 0.8333, 0.5, 0.3683], ["N", 0.0, 0.8333, 0.3683], ["N", 1.0, 0.3333, 0.3683], ["H", 0.3333, 1.0, 0.3462], ["H", 0.1667, 0.1667, 0.3462], ["H", 0.3333, 0.5, 0.3462], ["H", 0.5, 0.8333, 0.3462], ["H", 0.6667, 0.6667, 0.3462], ["H", 0.6667, 0.1667, 0.3462], ["H", 0.8333, 0.5, 0.3462], ["H", 0.0, 0.8333, 0.3462], ["H", 1.0, 0.3333, 0.3462], ["Ga", 0.0021, 0.5022, 0.0009], ["Ga", 0.1702, 0.8349, 0.001], ["Ga", 1.0, 0.0019, 0.0001], ["Ga", 0.168, 0.3336, 0.0005], ["Ga", 0.334, 0.6687, 0.9988], ["Ga", 0.3337, 0.1672, 0.0003], ["Ga", 0.5002, 0.5014, 0.9996], ["Ga", 0.6651, 0.831, 0.9992], ["Ga", 0.5004, 0.003, 0.0001], ["Ga", 0.6663, 0.3319, 0.999], ["Ga", 0.8312, 0.6643, 0.0012], ["Ga", 0.8335, 0.168, 0.0], ["N", 0.1693, 0.6688, 0.0146], ["N", 0.3351, 0.0026, 0.0144], ["N", 0.1675, 0.1667, 0.0143], ["N", 0.3337, 0.5022, 0.0136], ["N", 0.5007, 0.8356, 0.013], ["N", 0.5008, 0.3344, 0.0134], ["N", 0.6656, 0.6671, 0.0145], ["N", 0.8316, 0.9995, 0.0132], ["N", 0.6675, 0.1672, 0.014], ["N", 0.8327, 0.4978, 0.0137], ["N", 0.0007, 0.8338, 0.0129], ["N", 0.0006, 0.3334, 0.0135], ["Ga", 0.1677, 0.667, 0.0563], ["Ga", 0.334, 0.0007, 0.0563], ["Ga", 0.1671, 0.1668, 0.0562], ["Ga", 0.3337, 0.5007, 0.0558], ["Ga", 0.5, 0.8335, 0.0556], ["Ga", 0.5003, 0.3337, 0.0557], ["Ga", 0.666, 0.6668, 0.0562], ["Ga", 0.8326, 0.9997, 0.0558], ["Ga", 0.6667, 0.1668, 0.056], ["Ga", 0.8328, 0.4992, 0.056], ["Ga", 0.0002, 0.8336, 0.0559], ["Ga", 0.0001, 0.3332, 0.056], ["N", 0.0, 0.5, 0.07], ["N", 0.1667, 0.8333, 0.07], ["N", 0.0, 0.0, 0.07], ["N", 0.1667, 0.3333, 0.07], ["N", 0.3333, 0.6667, 0.07], ["N", 0.3333, 0.1667, 0.07], ["N", 0.5, 0.5, 0.07], ["N", 0.6667, 0.8333, 0.07], ["N", 0.5, 0.0, 0.07], ["N", 0.6667, 0.3333, 0.07], ["N", 0.8333, 0.6667, 0.07], ["N", 0.8333, 0.1667, 0.07], ["Ga", 0.0, 0.5, 0.1123], ["Ga", 0.1667, 0.8333, 0.1123], ["Ga", 0.0, 0.0, 0.1123], ["Ga", 0.1667, 0.3333, 0.1123], ["Ga", 0.3333, 0.6667, 0.1123], ["Ga", 0.3333, 0.1667, 0.1123], ["Ga", 0.5, 0.5, 0.1123], ["Ga", 0.6667, 0.8333, 0.1123], ["Ga", 0.5, 0.0, 0.1123], ["Ga", 0.6667, 0.3333, 0.1123], ["Ga", 0.8333, 0.6667, 0.1123], ["Ga", 0.8333, 0.1667, 0.1123], ["N", 0.1667, 0.6667, 0.1262], ["N", 0.3333, 1.0, 0.1262], ["N", 0.1667, 0.1667, 0.1262], ["N", 0.3333, 0.5, 0.1262], ["N", 0.5, 0.8333, 0.1262], ["N", 0.5, 0.3333, 0.1262], ["N", 0.6667, 0.6667, 0.1262], ["N", 0.8333, 1.0, 0.1262], ["N", 0.6667, 0.1667, 0.1262], ["N", 0.8333, 0.5, 0.1262], ["N", 0.0, 0.8333, 0.1262], ["N", 1.0, 0.3333, 0.1262], ["Ga", 0.1667, 0.6667, 0.1685], ["Ga", 0.3333, 1.0, 0.1685], ["Ga", 0.1667, 0.1667, 0.1685], ["Ga", 0.3333, 0.5, 0.1685], ["Ga", 0.5, 0.8333, 0.1685], ["Ga", 0.5, 0.3333, 0.1685], ["Ga", 0.6667, 0.6667, 0.1685], ["Ga", 0.8333, 1.0, 0.1685], ["Ga", 0.6667, 0.1667, 0.1685], ["Ga", 0.8333, 0.5, 0.1685], ["Ga", 0.0, 0.8333, 0.1685], ["Ga", 1.0, 0.3333, 0.1685], ["N", 0.0, 0.5, 0.1824], ["N", 0.1667, 0.8333, 0.1824], ["N", 0.0, 0.0, 0.1824], ["N", 0.1667, 0.3333, 0.1824], ["N", 0.3333, 0.6667, 0.1824], ["N", 0.3333, 0.1667, 0.1824], ["N", 0.5, 0.5, 0.1824], ["N", 0.6667, 0.8333, 0.1824], ["N", 0.5, 0.0, 0.1824], ["N", 0.6667, 0.3333, 0.1824], ["N", 0.8333, 0.6667, 0.1824], ["N", 0.8333, 0.1667, 0.1824], ["Ga", 0.0, 0.5, 0.2247], ["Ga", 0.1667, 0.8333, 0.2247], ["Ga", 0.0, 0.0, 0.2247], ["Ga", 0.1667, 0.3333, 0.2247], ["Ga", 0.3333, 0.6667, 0.2247], ["Ga", 0.3333, 0.1667, 0.2247], ["Ga", 0.5, 0.5, 0.2247], ["Ga", 0.6667, 0.8333, 0.2247], ["Ga", 0.5, 0.0, 0.2247], ["Ga", 0.6667, 0.3333, 0.2247], ["Ga", 0.8333, 0.6667, 0.2247], ["Ga", 0.8333, 0.1667, 0.2247], ["N", 0.1667, 0.6667, 0.2385], ["N", 0.3333, 1.0, 0.2385], ["N", 0.1667, 0.1667, 0.2385], ["N", 0.3333, 0.5, 0.2385], ["N", 0.5, 0.8333, 0.2385], ["N", 0.5, 0.3333, 0.2385], ["N", 0.6667, 0.6667, 0.2385], ["N", 0.8333, 1.0, 0.2385], ["N", 0.6667, 0.1667, 0.2385], ["N", 0.8333, 0.5, 0.2385], ["N", 0.0, 0.8333, 0.2385], ["N", 1.0, 0.3333, 0.2385], ["H", 0.3333, 1.0, 0.2606], ["H", 0.1667, 0.1667, 0.2606], ["H", 0.3333, 0.5, 0.2606], ["H", 0.5, 0.8333, 0.2606], ["H", 0.6667, 0.6667, 0.2606], ["H", 0.6667, 0.1667, 0.2606], ["H", 0.8333, 0.5, 0.2606], ["H", 0.0, 0.8333, 0.2606], ["H", 1.0, 0.3333, 0.2606], ["O", 0.6734, 0.846, 0.6466], ["Nb", 0.3594, 0.5256, 0.6713], ["O", 0.0398, 0.3316, 0.8627], ["O", 0.0045, 0.031, 0.9607], ["O", 0.7425, 0.3578, 0.8491], ["O", 0.4934, 0.0866, 0.8516], ["O", 0.6813, 0.8013, 0.794], ["O", 0.8522, 0.1777, 0.6466], ["O", 0.3343, 0.4158, 0.7052], ["O", 0.0689, 0.3877, 0.743], ["O", 0.3373, 0.9968, 0.7451], ["O", 0.4908, 0.1583, 0.9137], ["O", 0.5108, 0.9916, 0.7832], ["Mg", 0.331, 0.5014, 0.937], ["O", 0.7499, 0.2789, 0.9011], ["Nb", 0.9869, 0.2491, 0.8229], ["O", 0.825, 0.3393, 0.6964], ["O", 0.697, 0.0289, 0.6929], ["Mg", 0.9845, 0.8393, 0.6711], ["O", 0.1594, 0.9746, 0.6945], ["O", 0.1835, 0.3274, 0.9607], ["Nb", 0.1603, 0.1722, 0.9364], ["O", 0.1831, 0.008, 0.9159], ["O", 0.4985, 0.0149, 0.9594], ["Nb", 0.6788, 0.8588, 0.6867], ["Nb", 0.1443, 0.0938, 0.8027], ["Mg", 0.6734, 0.1673, 0.6705], ["O", 0.9975, 0.9228, 0.8077], ["O", 0.8373, 0.6592, 0.6475], ["O", 0.8211, 0.8217, 0.9153], ["O", 0.6133, 0.2943, 0.7953], ["Mg", 0.1918, 0.5358, 0.8696], ["Mg", 0.9021, 0.3922, 0.8729], ["O", 0.0166, 0.1782, 0.7028], ["Mg", 0.8043, 0.7688, 0.824], ["O", 0.6489, 0.3037, 0.9594], ["O", 0.3192, 0.0977, 0.799], ["Nb", 0.2465, 0.5223, 0.7329], ["O", 0.4212, 0.5477, 0.7558], ["Mg", 0.0261, 0.1889, 0.7474], ["O", 0.9741, 0.8108, 0.8606], ["Nb", 0.5851, 0.2469, 0.8709], ["O", 0.0359, 0.794, 0.7491], ["Mg", 0.5204, 0.4535, 0.7243], ["O", 0.7994, 0.6507, 0.9622], ["O", 0.9507, 0.6434, 0.6976], ["Nb", 0.514, 0.5317, 0.8773], ["Mg", 0.501, 0.8182, 0.9332], ["O", 0.0275, 0.53, 0.962], ["Nb", 0.1612, 0.96, 0.7349], ["O", 0.3275, 0.1586, 0.9596], ["Nb", 0.0345, 0.7152, 0.8377], ["O", 0.3381, 0.8448, 0.915], ["O", 0.6779, 0.3337, 0.646], ["Nb", 0.8208, 0.2938, 0.7367], ["O", 0.3346, 0.4842, 0.8644], ["O", 0.3126, 0.6374, 0.6454], ["O", 0.8182, 0.0925, 0.8217], ["O", 0.5074, 0.6494, 0.9114], ["Mg", 0.4305, 0.8853, 0.742], ["O", 0.489, 0.3461, 0.8665], ["O", 0.8347, 0.1484, 0.7565], ["O", 0.3373, 0.153, 0.6461], ["Nb", 0.6003, 0.7065, 0.7597], ["Mg", 0.6995, 0.0133, 0.7864], ["O", 0.0405, 0.6984, 0.9144], ["Mg", 0.8044, 0.4282, 0.8048], ["O", 0.4452, 0.2916, 0.7487], ["O", 0.2061, 0.8454, 0.9614], ["O", 0.3276, 0.8499, 0.6943], ["O", 0.8767, 0.6298, 0.8131], ["O", 0.8477, 0.4487, 0.7573], ["Mg", 0.8348, 0.9976, 0.9339], ["O", 0.4609, 0.4663, 0.6463], ["O", 0.6596, 0.8172, 0.9588], ["Nb", 0.4903, 0.1808, 0.7689], ["O", 0.0867, 0.2307, 0.79], ["Mg", 0.4997, 0.3352, 0.9378], ["O", 0.4864, 0.1554, 0.6897], ["O", 0.4946, 0.0084, 0.6458], ["O", 0.2083, 0.5461, 0.6939], ["O", 0.1386, 0.1744, 0.8388], ["Nb", 0.6846, 0.6665, 0.9354], ["Mg", 0.5021, 0.3149, 0.6649], ["Nb", 0.3304, 0.9901, 0.9328], ["O", 0.3369, 0.671, 0.9587], ["O", 0.6511, 0.4628, 0.6918], ["Mg", 0.1795, 0.2733, 0.8761], ["O", 0.6422, 0.6523, 0.8528], ["Mg", 0.3923, 0.9762, 0.8168], ["O", 0.002, 0.0142, 0.6469], ["Nb", 0.678, 0.1664, 0.935], ["O", 0.2128, 0.8174, 0.8246], ["O", 0.1635, 0.3294, 0.6481], ["Nb", 0.8234, 0.5071, 0.6728], ["Nb", 0.0047, 0.1718, 0.6647], ["O", 0.659, 0.0028, 0.9184], ["O", 0.1904, 0.5395, 0.9117], ["O", 0.1229, 0.0827, 0.7561], ["Nb", 0.1509, 0.655, 0.9352], ["O", 0.2816, 0.6869, 0.7471], ["O", 0.8178, 0.1667, 0.9596], ["Nb", 0.3485, 0.9981, 0.6721], ["O", 0.03, 0.1397, 0.9085], ["O", 0.1675, 0.8363, 0.6477], ["Mg", 0.1693, 0.673, 0.67], ["O", 0.5087, 0.6709, 0.6908], ["O", 0.631, 0.5065, 0.9106], ["Mg", 0.9997, 0.8432, 0.9016], ["O", 0.9566, 0.3857, 0.8103], ["O", 0.5977, 0.8422, 0.7372], ["O", 0.3119, 0.3213, 0.9137], ["O", 0.5007, 0.5014, 0.9596], ["O", 0.6291, 0.1917, 0.7403], ["O", 0.046, 0.5812, 0.8606], ["Mg", 0.8748, 0.623, 0.7386], ["O", 0.6957, 0.6256, 0.7436], ["O", 0.8403, 0.8617, 0.6952], ["O", 0.9856, 0.5188, 0.6484]]}, "definitions": "The barrier for holes is the channel's valence edge less the insulator's, and that for electrons is the insulator's conduction edge less the channel's. By our own rule, the glass's valence edge passes over one filled level for every 20 anions, which in oxides usually puts it 0.2 to 0.7 eV under the highest, and with nitrogen can put it further. Its conduction edge passes over up to as many empty levels that are spread over fewer than ten atoms.", "run_times": ["r²SCAN and HSE06 on the channel's crystal (4 atoms): 11 s on 16 vCPUs (Intel Xeon).", "melt, quench and vibrations of the glass with PET-MAD, 6 runs (110 atoms): 2,274 to 3,875 s each on 4 vCPUs (AMD EPYC).", "r²SCAN relaxation of the glass in the DFT code, 6 runs (110 atoms): 249 to 923 s each on 16 vCPUs (AMD EPYC, Intel Xeon).", "levels of the glass in the DFT code, once with HSE06 and twice with dielectric-dependent PBE0, 6 runs (110 atoms): 264 to 522 s each on 16 vCPUs (AMD EPYC, Intel Xeon).", "melt and quench of the insulator on the channel with PET-MAD, 10 runs (287 atoms): 657 to 1,606 s each on 16 vCPUs (AMD EPYC, Intel Xeon).", "r²SCAN relaxation of the stack in the DFT code, 10 runs (377 atoms): 458 to 777 s each on 16 vCPUs (AMD EPYC, Intel Xeon)."]}